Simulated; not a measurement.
{"formula": "Nb3WMn8", "space_group": "P3m1", "property": "plasma frequency and Fermi velocity", "method": {"name": "r²SCAN", "program": "The DFT code and BoltzTraP2 26.3.1", "known_error": "In our tests on 28 metals, its plasma frequencies missed the measured ones by 13% in the median and were mostly too high, most of all in the magnets Fe and FeSn, at 1.7 and 2.6 times the measured."}, "notes": ["BoltzTraP2 interpolated the bands from 1220 irreducible k-points. The sums over the Fermi surface are at 300 K, without spin–orbit coupling, averaged over magnetic domains. The plasma frequency is Drude's, unscreened. All electrons are taken to have one mean free path λ, which isn't calculated. Correlations that make electrons heavier are left out.", "These are the figures of the magnetic order that is given, and can change much with that order.", "The remaining notes are on the crystal's structure and ground state.", "A non-collinear magnetic order, of which none was calculated, may be lower.", "r²SCAN can give a metal moments that are too large, or that the real one lacks, and can choose the wrong order."], "caution": "The crystal's structure or ground state is in some doubt; see the notes after the results.", "values": {"plasma_frequency_eV": 1.61, "rms_fermi_velocity_1e5_m_per_s": 1.44, "resistivity_times_mean_free_path_1e-16_ohm_m2": 30.1, "lowest_plasma_frequency_eV": 1.44, "highest_plasma_frequency_eV": 1.89, "resistivity_times_mean_free_path_along_best_axis_1e-16_ohm_m2": 22.8, "resistivity_times_mean_free_path_along_worst_axis_1e-16_ohm_m2": 35.9}, "structure": {"cell": {"a": 4.987, "c": 8.001}, "sites": [["Nb", "1a", 0, 0, 0], ["Nb", "1a", 0, 0, 0.3666], ["Nb", "1b", "1/3", "2/3", 0.5094], ["W", "1b", "1/3", "2/3", 0.8677], ["Mn", "1c", "2/3", "1/3", 0.4357], ["Mn", "1c", "2/3", "1/3", 0.9355], ["Mn", "3d", 0.4942, 0.5058, 0.1842], ["Mn", "3d", 0.8387, 0.1613, 0.6878]], "relaxed_in": "r²SCAN", "starting_structure": "a calculated one from the Alexandria database"}, "ground_state": {"method": "r²SCAN", "program": "dft", "energy_above_hull_meV_per_atom": 31, "magnetic_order": "antiferromagnetic"}, "notes_on_the_results": {"notes": ["The plasma frequency is 1.44 eV in the ab plane and 1.89 along c, with a root mean square of 1.61. On their own k-mesh, these sums have 0.68 states per eV and atom at the Fermi level.", "The resistivity times λ is 35.9 × 10⁻¹⁶ Ω m² in the ab plane and 22.8 along c, with a harmonic mean of 30.1.", "The remaining notes are on the crystal's structure and ground state.", "In its magnetic order, a distortion strains the crystal by up to 1.2% and shifts atoms by up to 0.08 Å, which is averaged out in the structure that is given."]}, "run_times": {"this_property": ["r²SCAN single point with band energies, 15 runs (24 atoms, 240 k-points, spin-polarised): from 96 s (bands at 70 k-points) to 3.4 min (bands at 160 k-points) on 16 vCPUs, summing to 46 min.", "BoltzTraP2, band interpolation and Boltzmann transport, 4 runs (24 atoms, 26 bands): from 5 s (70 irreducible k-points) to 11 s (1,220 irreducible k-points) on 4 vCPUs (AMD EPYC), summing to 29 s.", "Together these used 12 vCPU-hours."]}}